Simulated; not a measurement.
{"formula": "RbLuMo2O8", "space_group": "P-3m1", "property": "refractive index and optical absorption", "method": {"name": "r²SCAN by independent particles, moved to HSE06's gap, without excitons, local fields, phonons or spin–orbit coupling", "program": "dft", "known_error": "In our tests on 54 crystals with direct gaps over 1.2 eV, it missed the refractive index measured below the gap by 3% on average, while Abbe numbers were about a quarter too high, and absorption near the edge was often only half the measured."}, "notes": ["r²SCAN puts lutetium's filled 4f level too high, so it may form the valence top here or mix into it, where a real crystal's doesn't.", "The onsets share the error of HSE06's gap. In our tests on 35 oxides of early transition metals to which it gave over 4 eV, HSE06's gap was always wider than the measured one, mostly an edge of absorption, by 1.0 eV on average.", "The remaining notes are on the crystal's structure and ground state.", "In a wide-gap oxide of Ti, V, Nb, Ta, Mo or W, the gap in r²SCAN is typically 0 to 15% below the measured edge of absorption, by our tests."], "values": {"refractive_index_at_long_wavelengths": 1.8, "electronic_permittivity": 3.24, "refractive_index_at_589_nm": 1.84, "refractive_index_at_589_nm_by_polarisation": {"across c": 1.82, "along c": 1.86}, "birefringence_at_long_wavelengths": 0.038, "birefringence_at_589_nm": 0.039, "abbe_number": 30, "onset_of_direct_absorption_at_1_per_μm_eV": 5.61, "onset_above_band_gap_eV": 0.05, "onset_of_direct_absorption_at_10_per_μm_eV": 5.69, "direct_absorption_at_589_nm_per_μm": 0, "efficiency_of_an_ideal_solar_cell_0.5_μm_thick_by_direct_absorption_percent": 0.0}, "structure": {"cell": {"a": 5.922, "c": 7.655}, "sites": [["Rb", "1a", 0, 0, 0], ["Lu", "1b", 0, 0, 0.5], ["Mo", "2d", "1/3", "2/3", 0.2501], ["O", "2d", "1/3", "2/3", 0.0253], ["O", "6i", 0.1689, 0.8311, 0.3249]], "relaxed_in": "r²SCAN", "starting_structure": "a calculated one from the Open Quantum Materials Database"}, "ground_state": {"method": "r²SCAN", "program": "dft", "energy_above_hull_meV_per_atom": 15, "magnetic_order": "none"}, "notes_on_the_results": {"notes": ["Every transition is moved up by 1.06 eV, which makes the least direct gap 5.58 eV, as in HSE06. That is also its band gap, to within 0.02 eV.", "The transition across r²SCAN's least direct gap, at Γ, is forbidden or nearly so: its Kane energy 2|p|²/m is under 0.01 eV. The first transition at that point whose mean Kane energy is 1 eV or more lies 0.06 eV higher.", "The polarisations' onsets lie close together: their spread, from where one reaches 1 per μm to where all do, is 0.02 eV.", "Up to 13 eV, the mean ε₂, smoothed by 0.1 eV, has peaks of 7.4 at 6.3 eV, 4.2 at 7.9 eV, 3.6 at 9.9 eV and 3.4 at 11.2 eV.", "The remaining notes are on the crystal's structure and ground state.", "The crystal lies 15 meV per atom above another structure of this formula, one built by analogy with a form of KLuMo₂O₈, in space group Pbcn."]}, "run_times": {"this_property": ["HSE06 single point with band energies (12 atoms, 36 k-points, bands at 3 k-points): 16 s on 16 vCPUs (Intel Xeon).", "r²SCAN single point with independent-particle optics (12 atoms, 100 k-points, 116 bands, k·p interpolation between the k-points): 28 s on 4 vCPUs (AMD EPYC).", "r²SCAN single point with independent-particle optics (12 atoms, 100 k-points, 1 k-point for the optics, 43 empty bands): 10 s on 4 vCPUs (AMD EPYC).", "Together these used 6.8 vCPU-minutes."]}}